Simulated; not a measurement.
{"material": "amorphous SiO₂/largely crystalline HfO₂ with an oxide layer of 50% Sn and 50% W, at 10.9×10¹⁴ cations/cm²", "family": "thinner and thicker dipole layers between amorphous silica and largely crystalline hafnia", "design": {"dopant": "W", "codopant": "Sn", "share": 50, "cations": 12}, "added_cations_1e14_per_cm2": {"Sn": 5.44, "W": 5.44}, "method": "Learned potentials made this structure. NEP89 quenched the two films, and PET-MAD relaxed them, and then, with every mass set to 25 u, melted the middle of the stack at 5000 K, held it at 3200 K for 4.5 ps, cooled it to 1400 K in 9 ps and then to 100 K, and relaxed it. r²SCAN at 500 eV (PAW, Γ point, dipole correction) then relaxed it for up to 12 steps, towards 0.12 eV/Å. Atoms tagged 0 stayed where the potentials put them, and those tagged 2 moved as one body. The undoped stacks' and crystalline oxides' values were calculated beforehand in the DFT code, with the same PAW files. A threshold shift is the vacuum step of a blank, which is the same stack with a layer of HfO₂, less this stack's. The blank's layer has as many cations as this one. What HSE06 adds to the blank is taken from a blank with eight. No cell was tested for whether bonds still join the silica to the hafnia.", "check_against_measurements": "At this dose the method failed its check. With La, Al and Y, mean shifts from the blank were 0.37 V off, where predicting no shift gives 0.29, though the three came out in the measured order. From the stack with no layer, which wasn't the check's zero, they were 0.20 V off. The measured values were interpolated or scaled from other doses, and the other elements and quantities are unchecked at this one. No measured shift was compared for Sn. No measured shift was compared for W.", "limits": "There is no silicon channel, gate metal or fixed charge, and the layer was put at the interface by hand. The potentials have no explicit long-range electrostatics. PET-MAD's energies favour large dipoles more than r²SCAN's do, so it probably exaggerates differences between layers. The slab's free faces can set its gap. The melt's height is fixed by an assumed volume for each oxide, which the added thickness mostly repeats.", "note": "This is one small glass. Its step scatters from glass to glass by 0.6 to 1.2 V, depending on the layer, so only the mean of many is a prediction. A state's shares are as the DFT code divides it among the atoms, and another division would give other shares.", "zero_of_the_shifts": "The blank only adds HfO₂ to HfO₂, which should shift nothing, yet its vacuum step lies 0.41 ± 0.05 V from that of the stack with no layer, for an unknown cause. So the zero of these shifts is unsure by about that much, and those from the blank were mostly more negative than the measured ones.", "threshold_shift_of_all_cells_V": {"mean": -0.424, "standard_error": 0.084, "cells": 115, "mean_from_the_stack_with_no_layer": -0.031}, "r2SCAN": {"vacuum_step_hafnia_less_silica_eV": -2.498, "slab_gap_eV": 2.126, "highest_filled_state_shares": {"Si": 0.02, "O": 0.96, "Hf": 0.0, "Sn": 0.02, "W": 0.0}, "lowest_empty_state_shares": {"Si": 0.0, "O": 0.45, "Hf": 0.03, "Sn": 0.19, "W": 0.34}, "threshold_shift_V": 0.422, "largest_force_left_eV_per_angstrom": 0.114, "dopants": {"Sn": {"effective_coordination_number": 5.36, "oxygen_bond_angstrom": 2.041, "share_of_its_oxygens_on_Si": 0.24, "share_of_its_oxygens_on_Hf": 0.62}, "W": {"effective_coordination_number": 4.17, "oxygen_bond_angstrom": 1.804, "share_of_its_oxygens_on_Si": 0.08, "share_of_its_oxygens_on_Hf": 0.54}}, "Si_O_Si_bridges": 42, "oxygens_on_one_Si": 12, "O_O_bonds": 0}, "structure_from_the_learned_potentials": {"cell_angstrom": [10.5, 10.5, 32.0], "elements": "Si Si Si O O Si O Si O O O O O Si O Si O Si O O O Si O O Si O O O O O Si Si Si O Si Si O Si O O O O Si O Si O O O O O Si Si O O O Si Si O O O Si O O Si O O O O O O O O Hf O O O Hf O O O O O O O O O O O Hf Hf O O O O Hf O Hf Hf Hf Hf Hf O O O O Hf O Hf O Hf Hf O O O O Hf O O Hf O Hf Hf Hf O O Hf Hf O Hf Hf O O O O Hf O O O O O O O O O O O O O Sn W O O O O W O O O O O O O O O Sn O W O W O O Sn O O W O W Sn O O O O O O Sn Sn", "tags": "100000100111101010100010000011111100110000011010001111111110111101101000122212212212222111111221112121211212122211211122211221112212212111221221111111111111111111111111111111111111111111", "positions_angstrom": [[5.549, 5.072, 14.736], [4.351, 6.326, 8.934], [2.448, 8.462, 8.085], [2.838, 4.144, 6.245], [7.627, 9.33, 5.387], [5.653, 1.527, 7.834], [5.152, 0.737, 9.141], [7.677, 0.293, 6.081], [6.146, 0.677, 6.515], [10.243, 3.74, 11.908], [7.542, 8.096, 12.35], [3.855, 6.215, 10.476], [5.538, 8.841, 13.781], [7.079, 5.138, 6.187], [2.183, 6.211, 15.512], [1.261, 4.443, 6.495], [1.292, 6.201, 10.109], [0.442, 7.311, 6.435], [2.449, 6.287, 12.703], [1.574, 8.473, 6.701], [0.241, 3.421, 5.693], [9.214, 2.897, 6.01], [0.727, 10.204, 13.688], [8.537, 1.519, 5.351], [8.112, 7.9, 6.017], [5.745, 7.101, 8.775], [7.882, 7.853, 7.638], [10.353, 6.924, 7.886], [9.583, 4.982, 9.668], [1.495, 1.95, 12.603], [0.538, 9.043, 10.626], [0.426, 0.746, 12.519], [8.553, 7.476, 11.301], [9.489, 8.544, 10.566], [7.291, 6.694, 8.627], [4.309, 4.074, 6.923], [2.658, 4.794, 22.653], [6.751, 7.799, 13.74], [3.362, 9.729, 8.433], [4.557, 2.524, 7.236], [8.149, 4.062, 5.626], [8.451, 0.153, 7.499], [8.473, 1.536, 8.368], [0.509, 0.105, 11.031], [4.159, 10.159, 9.827], [7.405, 5.312, 7.779], [1.336, 8.675, 9.289], [3.285, 7.091, 7.999], [7.002, 2.208, 8.437], [9.685, 7.836, 5.583], [1.3, 8.699, 13.488], [9.215, 4.824, 11.233], [7.77, 6.695, 10.133], [4.016, 4.926, 14.269], [3.22, 9.835, 20.964], [2.468, 5.756, 11.155], [1.281, 3.511, 12.438], [8.992, 1.274, 9.847], [2.768, 8.058, 22.675], [4.376, 4.826, 8.358], [2.518, 5.456, 14.113], [9.337, 6.225, 12.023], [2.232, 4.158, 11.309], [0.322, 5.68, 8.913], [0.984, 4.418, 8.114], [3.274, 0.239, 11.074], [4.934, 9.0, 10.714], [9.368, 2.627, 7.608], [2.878, 8.79, 13.789], [7.318, 6.586, 5.453], [1.026, 5.926, 5.857], [5.529, 4.662, 5.998], [9.442, 1.251, 21.054], [3.942, 6.359, 24.827], [6.429, 1.112, 26.586], [3.942, 9.858, 24.829], [6.819, 2.847, 22.53], [6.471, 6.359, 24.629], [1.224, 6.355, 24.65], [8.27, 6.355, 21.033], [6.428, 4.61, 26.583], [3.629, 1.105, 26.647], [7.666, 0.872, 19.416], [8.868, 8.106, 26.649], [1.183, 4.605, 26.606], [6.429, 8.115, 26.579], [9.198, 2.852, 24.835], [9.701, 4.696, 19.205], [0.234, 9.51, 18.652], [4.351, 8.148, 21.23], [9.009, 8.418, 19.24], [3.285, 3.083, 21.142], [1.955, 10.342, 17.759], [6.47, 9.866, 24.625], [2.48, 6.356, 26.23], [0.345, 7.803, 14.429], [6.94, 6.358, 22.583], [4.19, 1.13, 21.239], [10.316, 1.103, 25.129], [6.948, 9.9, 22.62], [7.721, 9.857, 26.214], [5.739, 2.544, 20.804], [1.225, 9.857, 24.649], [4.438, 0.271, 16.264], [3.132, 6.366, 20.817], [2.48, 2.854, 26.229], [7.016, 9.79, 17.268], [10.313, 4.603, 25.132], [7.927, 1.21, 22.714], [7.721, 6.356, 26.216], [2.48, 9.856, 26.23], [9.198, 9.854, 24.833], [5.4, 8.216, 22.94], [0.273, 2.954, 21.12], [6.473, 2.855, 24.627], [1.617, 2.948, 22.536], [8.684, 3.768, 16.71], [0.126, 0.905, 22.781], [7.721, 2.853, 26.216], [3.628, 8.106, 26.646], [5.06, 4.608, 25.11], [9.485, 7.845, 15.84], [5.778, 6.073, 18.15], [1.226, 2.85, 24.647], [3.944, 2.857, 24.831], [1.599, 9.812, 22.432], [9.501, 4.664, 21.299], [4.091, 1.273, 19.071], [5.059, 8.11, 25.108], [5.061, 1.108, 25.109], [7.104, 4.569, 18.72], [1.184, 8.107, 26.607], [8.867, 4.603, 26.647], [0.141, 4.615, 23.047], [10.314, 8.106, 25.132], [5.247, 4.432, 22.783], [5.351, 1.112, 22.95], [6.084, 3.539, 14.317], [1.185, 1.108, 26.607], [8.871, 1.102, 26.648], [0.616, 9.195, 20.78], [9.198, 6.355, 24.837], [3.627, 4.607, 26.645], [4.634, 4.685, 19.451], [0.288, 6.349, 21.072], [9.887, 9.399, 16.856], [4.365, 0.971, 13.566], [6.336, 2.13, 17.275], [7.221, 9.392, 19.349], [8.902, 5.161, 17.682], [1.846, 4.904, 18.208], [1.166, 8.298, 11.912], [7.942, 8.086, 22.856], [2.638, 1.145, 22.587], [3.233, 1.015, 17.519], [0.163, 8.126, 23.04], [1.487, 4.228, 13.878], [7.92, 4.56, 22.78], [5.626, 5.319, 16.312], [1.322, 7.73, 18.241], [5.778, 9.882, 20.914], [9.426, 1.267, 12.836], [2.608, 2.472, 16.903], [7.71, 6.592, 17.43], [6.924, 2.677, 19.2], [5.497, 6.296, 21.216], [2.122, 6.365, 17.389], [5.835, 7.921, 19.199], [6.267, 0.607, 16.345], [6.632, 1.411, 12.011], [10.339, 0.781, 19.39], [9.494, 7.996, 21.289], [8.247, 2.992, 20.811], [8.471, 9.809, 21.21], [4.121, 4.845, 21.175], [7.788, 8.074, 14.938], [5.449, 2.295, 13.057], [8.389, 2.101, 11.467], [3.838, 6.734, 17.747], [6.295, 6.218, 13.862], [7.832, 3.983, 11.374], [6.963, 0.873, 14.802], [10.218, 6.145, 16.771], [4.593, 3.238, 11.954], [4.181, 9.59, 12.538], [1.529, 6.461, 22.611]]}, "structure_after_r2SCAN": {"cell_angstrom": [10.5, 10.5, 32.0], "elements": "Si Si Si O O Si O Si O O O O O Si O Si O Si O O O Si O O Si O O O O O Si Si Si O Si Si O Si O O O O Si O Si O O O O O Si Si O O O Si Si O O O Si O O Si O O O O O O O O Hf O O O Hf O O O O O O O O O O O Hf Hf O O O O Hf O Hf Hf Hf Hf Hf O O O O Hf O Hf O Hf Hf O O O O Hf O O Hf O Hf Hf Hf O O Hf Hf O Hf Hf O O O O Hf O O O O O O O O O O O O O Sn W O O O O W O O O O O O O O O Sn O W O W O O Sn O O W O W Sn O O O O O O Sn Sn", "tags": "100000100111101010100010000011111100110000011010001111111110111101101000122212212212222111111221112121211212122211211122211221112212212111221221111111111111111111111111111111111111111111", "positions_angstrom": [[5.732, 5.047, 14.517], [4.351, 6.326, 8.934], [2.448, 8.462, 8.085], [2.838, 4.144, 6.245], [7.627, 9.33, 5.387], [5.653, 1.527, 7.834], [5.159, 0.732, 9.135], [7.677, 0.293, 6.081], [6.146, 0.677, 6.515], [10.289, 3.762, 11.968], [7.572, 8.202, 12.262], [3.888, 6.207, 10.477], [5.678, 8.98, 13.808], [7.079, 5.138, 6.187], [2.537, 6.209, 15.455], [1.261, 4.443, 6.495], [1.325, 6.179, 10.114], [0.442, 7.311, 6.435], [2.57, 6.268, 12.695], [1.574, 8.473, 6.701], [0.241, 3.421, 5.693], [9.214, 2.897, 6.01], [0.817, 10.151, 13.703], [8.537, 1.519, 5.351], [8.112, 7.9, 6.017], [5.745, 7.101, 8.775], [7.882, 7.853, 7.638], [10.353, 6.924, 7.886], [9.617, 4.985, 9.708], [1.538, 1.941, 12.643], [0.592, 9.026, 10.642], [0.494, 0.715, 12.56], [8.576, 7.478, 11.274], [9.563, 8.499, 10.55], [7.291, 6.694, 8.627], [4.309, 4.074, 6.923], [3.195, 4.637, 22.445], [6.844, 7.879, 13.672], [3.362, 9.729, 8.433], [4.557, 2.524, 7.236], [8.149, 4.062, 5.626], [8.451, 0.153, 7.499], [8.473, 1.536, 8.368], [0.55, 0.084, 11.068], [4.169, 10.158, 9.818], [7.405, 5.312, 7.779], [1.362, 8.659, 9.298], [3.285, 7.091, 7.999], [7.002, 2.208, 8.437], [9.685, 7.836, 5.583], [1.416, 8.654, 13.483], [9.241, 4.819, 11.267], [7.79, 6.681, 10.125], [4.178, 4.766, 14.142], [3.74, 9.644, 20.789], [2.509, 5.732, 11.144], [1.325, 3.503, 12.475], [9.05, 1.255, 9.826], [3.294, 7.868, 22.467], [4.376, 4.826, 8.358], [2.699, 5.398, 14.061], [9.3, 6.227, 12.058], [2.274, 4.136, 11.336], [0.335, 5.681, 8.916], [0.984, 4.418, 8.114], [3.312, 0.258, 11.08], [4.958, 9.009, 10.716], [9.368, 2.627, 7.608], [2.999, 8.791, 13.766], [7.318, 6.586, 5.453], [1.026, 5.926, 5.857], [5.529, 4.662, 5.998], [9.97, 1.078, 20.876], [4.505, 6.176, 24.625], [6.992, 0.93, 26.384], [4.505, 9.676, 24.626], [7.335, 2.665, 22.317], [7.035, 6.176, 24.427], [1.788, 6.172, 24.448], [8.796, 6.177, 20.829], [6.992, 4.428, 26.381], [4.193, 0.922, 26.445], [8.207, 0.696, 19.219], [9.432, 7.924, 26.447], [1.747, 4.423, 26.404], [6.992, 7.933, 26.377], [9.762, 2.669, 24.633], [10.2, 4.457, 19.012], [0.662, 9.443, 18.41], [4.883, 7.966, 21.021], [9.474, 8.252, 19.049], [3.81, 2.915, 20.943], [2.243, 10.382, 17.383], [7.034, 9.683, 24.423], [3.044, 6.173, 26.028], [0.507, 7.698, 14.408], [7.494, 6.18, 22.391], [4.701, 0.946, 21.026], [10.88, 0.921, 24.927], [7.469, 9.732, 22.416], [8.285, 9.674, 26.012], [6.26, 2.335, 20.567], [1.789, 9.674, 24.447], [4.79, 0.238, 16.037], [3.652, 6.186, 20.592], [3.044, 2.672, 26.027], [7.303, 9.604, 17.125], [10.877, 4.421, 24.93], [8.454, 1.045, 22.524], [8.285, 6.174, 26.014], [3.044, 9.673, 26.028], [9.761, 9.672, 24.631], [5.944, 8.068, 22.727], [0.792, 2.782, 20.951], [7.037, 2.672, 24.425], [2.156, 2.77, 22.339], [9.344, 3.661, 16.434], [0.672, 0.752, 22.611], [8.285, 2.67, 26.014], [4.192, 7.923, 26.444], [5.623, 4.426, 24.908], [9.616, 7.708, 15.805], [6.242, 5.906, 17.916], [1.789, 2.668, 24.445], [4.508, 2.675, 24.629], [2.128, 9.639, 22.226], [10.032, 4.489, 21.1], [4.449, 1.068, 18.886], [5.622, 7.927, 24.906], [5.624, 0.926, 24.907], [7.619, 4.381, 18.436], [1.748, 7.925, 26.405], [9.431, 4.42, 26.445], [0.694, 4.466, 22.84], [10.878, 7.924, 24.93], [5.771, 4.199, 22.581], [5.888, 0.924, 22.74], [6.33, 3.579, 13.998], [1.748, 0.925, 26.404], [9.434, 0.92, 26.446], [1.08, 9.112, 20.587], [9.762, 6.173, 24.635], [4.191, 4.425, 26.442], [5.176, 4.522, 19.254], [0.809, 6.187, 20.858], [10.139, 9.286, 16.734], [4.487, 1.099, 13.462], [6.78, 1.948, 17.117], [7.693, 9.228, 19.143], [9.416, 4.99, 17.504], [2.302, 4.9, 18.161], [1.255, 8.276, 11.906], [8.485, 7.911, 22.652], [3.174, 0.972, 22.388], [3.612, 0.98, 17.301], [0.706, 7.95, 22.832], [1.594, 4.225, 13.907], [8.46, 4.375, 22.577], [5.964, 5.192, 16.093], [1.852, 7.751, 18.188], [6.294, 9.711, 20.69], [9.498, 1.24, 12.879], [3.129, 2.522, 16.773], [8.176, 6.432, 17.142], [7.458, 2.492, 18.987], [5.999, 6.097, 21.092], [2.573, 6.348, 17.32], [6.344, 7.699, 19.066], [6.636, 0.445, 16.148], [6.724, 1.354, 11.88], [10.845, 0.701, 19.194], [10.015, 7.838, 21.076], [8.757, 2.823, 20.601], [8.986, 9.652, 21.028], [4.638, 4.672, 20.974], [7.948, 8.035, 14.83], [5.545, 2.376, 12.791], [8.518, 2.065, 11.467], [4.32, 6.662, 17.598], [6.301, 6.32, 13.698], [7.888, 3.925, 11.391], [7.404, 0.709, 14.658], [10.681, 6.132, 16.757], [4.71, 3.255, 11.621], [4.278, 9.658, 12.536], [2.05, 6.291, 22.4]]}, "run_times": ["melt and quench of 2 cells with the learned potential PET-MAD, 64 runs (186 atoms): 2,515 to 9,291 s each on 4 vCPUs (AMD EPYC, Intel Xeon).", "r²SCAN relaxation, 127 runs (186 atoms): 167 to 864 s each on 16 vCPUs (AMD EPYC, Intel Xeon).", "HSE06 single point, 4 runs (186 atoms): 613 to 890 s each on 16 vCPUs (AMD EPYC)."]}